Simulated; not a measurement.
{"formula": "Ca2Cu3Si", "space_group": "Cm", "property": "plasma frequency and Fermi velocity", "method": {"name": "r²SCAN", "program": "The DFT code and BoltzTraP2 26.3.1", "known_error": "In our tests on 28 metals, its plasma frequencies missed the measured ones by 13% in the median and were mostly too high, most of all in the magnets Fe and FeSn, at 1.7 and 2.6 times the measured."}, "notes": ["BoltzTraP2 interpolated the bands from 1271 irreducible k-points. The sums over the Fermi surface are at 300 K, without spin–orbit coupling. The plasma frequency is Drude's, unscreened. All electrons are taken to have one mean free path λ, which isn't calculated. Correlations that make electrons heavier are left out."], "caution": "The crystal's structure or ground state is in some doubt; see the notes after the results.", "structure": {"cell": {"a": 10.005, "b": 4.292, "c": 7.105, "beta": 134.02}, "sites": [["Ca", "2a", 0, 0, 0], ["Ca", "2a", 0.1121, 0, 0.6218], ["Cu", "2a", 0.3779, 0, 0.5606], ["Cu", "2a", 0.406, 0, 0.2132], ["Cu", "2a", 0.7227, 0, 0.0617], ["Si", "2a", 0.7252, 0, 0.4127]], "relaxed_in": "r²SCAN", "starting_structure": "a calculated one from the Alexandria database"}, "values": {"plasma_frequency_eV": 2.93, "rms_fermi_velocity_1e5_m_per_s": 3.62, "resistivity_times_mean_free_path_1e-16_ohm_m2": 24.0, "lowest_plasma_frequency_eV": 2.19, "highest_plasma_frequency_eV": 3.66, "resistivity_times_mean_free_path_along_best_axis_1e-16_ohm_m2": 17.9, "resistivity_times_mean_free_path_along_worst_axis_1e-16_ohm_m2": 34.3}, "ground_state": {"method": "r²SCAN", "program": "dft", "energy_above_hull_meV_per_atom": 48, "magnetic_order": "none"}, "notes_on_the_results": {"notes": ["The plasma frequency is 3.66 eV along b, 2.74 at 4° from the normal to the bc plane and 2.19 at 4° from c, with a root mean square of 2.93. On their own k-mesh, these sums have 0.46 states per eV and atom at the Fermi level.", "The resistivity times λ is 17.9 × 10⁻¹⁶ Ω m² along b, 25.1 at 10° from the normal to the bc plane and 34.3 at 10° from c, with a harmonic mean of 24.0.", "The remaining notes are on the crystal's structure and ground state.", "Another structure of this formula, one built by analogy with a form of Mg₂Cu₃Si, in space group P6_3/mmc, lies 7 meV per atom below the crystal."]}, "run_times": {"this_property": ["r²SCAN single point with band energies (6 atoms, 384 k-points, bands at 216 k-points): 31 s on 4 vCPUs (AMD EPYC).", "r²SCAN single point with band energies, 4 runs (6 atoms, 384 k-points): from 13 s (bands at 554 k-points) to 23 s (bands at 1,271 k-points) on 16 vCPUs (AMD EPYC), summing to 74 s.", "BoltzTraP2, band interpolation and Boltzmann transport, 3 runs (6 atoms, 4 bands): from 6 s (216 irreducible k-points) to 11 s (1,271 irreducible k-points) on 4 vCPUs (AMD EPYC), summing to 24 s.", "Together these used 23 vCPU-minutes."]}}